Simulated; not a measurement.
{"formula": "Sr4ZrN4", "space_group": "P-1", "property": "relaxed structure and formation energy", "method": {"name": "r²SCAN", "program": "dft", "known_error": "On compounds other than oxides and halides in our tests, it missed measured formation enthalpies by 0.06 eV per atom and volumes by 1.6% on average. Its competing phases and elements may have used any of our builds. Put on one zero, their energies agreed within 0.13 meV per atom in nine of ten, but about one magnetic run in fifty ended in another state."}, "notes": ["A learned potential took the relaxation's first steps, and DFT finished it. No distortion of lower symmetry was looked for, except any that an order of spins or orbitals brings, so the crystal may be unstable against one.", "The hull is built from a list of measured and predicted phases of these elements, in the same method. Most of those were relaxed by a learned potential and then loosely by DFT, which in a few left the potential's cell as it was.", "In our tests the cohesive energies of 22 transition metals missed by 0.4 eV per atom on average, and a compound carries its elements' errors in proportion.", "A label such as Sr1 counts that element's sites, in the structure's order.", "The formation energy is relative to fcc Sr (ferromagnetic in r²SCAN, unlike the real metal; the moments lower that metal by about 8 meV per Sr atom), ω-Zr (lower in r²SCAN than its usual form) and N₂ molecules.", "Our list of phases has no other structure of this formula, so none was compared.", "The relaxed crystal is itself among the listed phases, one from the Materials Project.", "The gap in r²SCAN is typically 20 to 30% too narrow, by our tests."], "values": {"formation_energy_eV_per_atom": -1.128, "energy_above_hull_meV_per_atom": 0, "cohesive_energy_eV_per_atom": 4.69, "band_gap_eV": 1.27, "gap_is_direct": false, "least_direct_gap_eV": 1.37, "density_g_per_cm3": 4.65, "volume_Å3_per_atom": 19.75, "magnetic_order": "none", "dimensions_of_bonding": 3, "is_polar": false, "nearest_neighbours_Å": {"Zr–N": 2.09, "Sr–N": 2.56}, "neighbours": {"Sr1": "5 N at 2.61 to 2.71 Å [SrN₅ square pyramid]", "Sr2": "5 N (4 at 2.57 to 2.70 and 1 at 3.29 Å) [distorted SrN₅ trigonal bipyramid]", "Sr3": "4 N (2 at 2.56, 1 at 2.57 and 1 at 2.66 Å) [SrN₄, with angles of 89 to 125°]", "Sr4": "5 N at 2.65 to 2.81 Å [distorted SrN₅ square pyramid]", "Zr": "4 N at 2.09 to 2.13 Å [ZrN₄ tetrahedron, angles 102 to 118°]", "N1, N2 and N3": "1 Zr at 2.10 to 2.13 Å and 5 Sr at 2.57 to 2.81 Å", "N4": "1 Zr at 2.09 Å and 4 Sr (2 at 2.56, 1 at 2.57 and 1 at 3.29 Å)"}, "shortest_distances_of_other_pairs_Å": {"Sr–Zr": 3.36, "Sr–Sr": 3.4}, "lowest_mixture_of_other_formulas": [{"formula": "Sr7ZrN6", "space_group": "Pbcn", "share_of_atoms": 0.778, "formation_energy_eV_per_atom": -0.94, "structure_is_from": "the Materials Project"}, {"formula": "SrZrN2", "space_group": "P4/nmm", "share_of_atoms": 0.222, "formation_energy_eV_per_atom": -1.563, "structure_is_from": "the Materials Project"}], "energy_above_that_mixture_meV_per_atom": -50}, "structure": {"cell": {"a": 6.48, "b": 6.47, "c": 9.686, "alpha": 79.84, "beta": 71.52, "gamma": 67.68}, "sites": [["Sr", "2i", 0.0199, 0.2693, 0.4283], ["Sr", "2i", 0.0934, 0.7552, 0.1794], ["Sr", "2i", 0.2624, 0.2518, 0.0181], ["Sr", "2i", 0.4546, 0.2338, 0.6059], ["Zr", "2i", 0.3481, 0.7156, 0.7595], ["N", "2i", 0.1391, 0.516, 0.804], ["N", "2i", 0.2037, 0.9718, 0.6159], ["N", "2i", 0.3235, 0.4826, 0.3692], ["N", "2i", 0.3399, 0.8691, 0.9347]], "relaxed_in": "r²SCAN", "before_relaxation": {"source": "a calculated one from the Materials Project", "space_group": "P-1", "cell": {"a": 6.471, "b": 6.474, "c": 9.759, "alpha": 80.41, "beta": 71.15, "gamma": 67.92}, "sites": [["Sr", "2i", 0.0233, 0.2662, 0.4265], ["Sr", "2i", 0.1074, 0.742, 0.1831], ["Sr", "2i", 0.2583, 0.2476, 0.0136], ["Sr", "2i", 0.4526, 0.2376, 0.6029], ["Zr", "2i", 0.3454, 0.7176, 0.76], ["N", "2i", 0.1361, 0.5174, 0.8028], ["N", "2i", 0.1993, 0.9752, 0.6198], ["N", "2i", 0.3267, 0.4801, 0.3724], ["N", "2i", 0.3491, 0.8559, 0.9373]]}}, "notes_on_the_results": {"notes": ["Through its 4 to 5 N, each Sr shares edges with 3 to 7 Sr and 0 to 2 Zr, and corners with 6 to 8 Sr (Sr–N–Sr 82 to 169°) and 1 to 4 Zr. Through its 4 N, Zr shares edges with 4 Sr, and corners with 11 Sr.", "No moments survive from a start with parallel spins.", "The band gap is indirect, from the zone-boundary point k = (0.5, 0.5, 0) to Γ. The least direct gap lies at Γ. Here k is in the reciprocal axes of the conventional cell."]}, "run_times": {"relaxation_and_ground_state": ["The learned potential PET-MAD, first guess at the structure, which DFT may not use (18 atoms): 12 s on 4 vCPUs (AMD EPYC).", "r²SCAN single point, 2 runs (18 atoms): 10 s (32 k-points, spin-polarised) and 13 s (120 k-points) on 16 vCPUs (AMD EPYC).", "r²SCAN relaxation (18 atoms, 32 k-points, 6 steps): 11 s on 16 vCPUs (AMD EPYC).", "r²SCAN single point with band energies, 2 runs (18 atoms, 32 k-points): 8 s (bands at 29 k-points) and 17 s (bands at 130 k-points) on 16 vCPUs (AMD EPYC).", "Together these used 17 vCPU-minutes."]}}